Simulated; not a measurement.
{"step": "Ti(N(CH3)2)3(Cp)* + H* → Ti(N(CH3)2)2(Cp)* + HN(CH3)2*", "abbreviations": {"Cp": "cyclopentadienyl, C5H5"}, "face": "C54-TiSi₂(111)", "about": "Part of a network of reactions for the thermal atomic layer deposition of TiSi2 on itself. The slab was cut from the crystal at rev-vdW-DF2's lattice (a = 4.805, b = 8.267, c = 8.541 Å), and is 6.9 Å thick, with its lowest 42% of atoms held and Si outermost. In rev-vdW-DF2 it had the lowest surface energy of 26 endings of 9 low-index faces that aren't polar, each in its smallest cell, at chemical potentials midway between those of the film's equilibria with its two neighbouring solids. In rev-vdW-DF2's tests of this slab with Cl, CO and an adatom, a finer k-mesh than the energies' moved an energy of adsorption by up to 0.01 eV (1.1%), a wider cell (where the site was the same) by 0.006 eV (0.5%), and more held layers by 0.04 eV (3.5%), where the percentages are of those energies' mean size. The film is taken to be this form of the crystal, though it may grow in another, or be amorphous.", "method": "Plane-wave PAW DFT in our DFT code. rev-vdW-DF2 made the structures and vibrations, from starts that learned potentials proposed, and r²SCAN+rVV10, optB88-vdW and RPBE are single points on those structures. optB88-vdW is close kin to rev-vdW-DF2, so their agreement shows little, and RPBE has no dispersion, so it binds large fragments too weakly. A star marks what is adsorbed. Each fragment is alone in its cell on a clean face, where a film that grows is crowded and rough. Energies are electronic, with no zero-point energy unless they say so. The slab is Ti32Si64, with its lowest 40 atoms held, in a cell of 1.82 nm² by 27.5 Å, with a dipole correction. Its k-mesh is 2×2 shifted for structures and 2×2 shifted for energies, which are extrapolated from a Gaussian smearing of 0.2 eV. Each energy had a search for lower electronic states. rev-vdW-DF2's also tested for a magnet, and the other methods have spin only where it found one. Wavenumbers are with the slab held still, so by the reduced mass the stretch of a bond to one of its atoms is too low, by up to about half where that atom is much the lighter. Reactants and products are each at their lowest found, and apart, from runs that aren't among those timed here. For a metal complex that any cycle doses, a whole silane, H2, O2, O3 and N2O, that is only among the forms in which it lands from the gas. Atoms count as bonded within 1.22 times the sum of their covalent radii plus 0.1 Å, and hollows of different stacking aren't told apart.", "search": "The learned potential PET-MAD began 36 scans and 80 guesses with the bonds half made, and refined the lowest, which it also tried at 24 other places. Another learned potential climbed from 32 copies of the lowest tops. DFT tried 1 of the lowest paths, and a lower one may exist. Moves between sites and conformers are taken to be faster than the step. One calculator jumped between all these structures, which is the likely cause of any warning on its trajectory's energy.", "known_errors": ["Against 15 barriers of small molecules on Ru, Rh, Ir and NiAl, derived from measurements (three are those of functionals that match molecular beams, one of them RPBE), the mean absolute error was 0.41 eV (46% of the mean size) in rev-vdW-DF2, 0.50 (55%) in r²SCAN+rVV10, 0.35 (39%) in optB88-vdW and 0.16 (18%) in RPBE. On average rev-vdW-DF2 put the 7 from the gas 0.56 eV (77%) too low, the 5 splittings on the surface 0.29 eV (31%) too low and the 3 recombinations 0.28 eV (22%) too high. In rev-vdW-DF2, 29 differences between them of over 0.2 eV (0.87 on average) were 58% off, and 86% had the right sign. So rev-vdW-DF2 missed our pass mark (0.2 eV and 25%, with differences under 50% off and 85% right in sign). RPBE met it. Trends between faces are barely tested. No measured case had a halogen, a precursor or a large ligand, or was on Mo or a silicide.", "In all 26 whole reactions that were checked against tabulated enthalpies (of metal halides, carbonyls and RuO₄), all four methods put the way from the gaseous precursor to the film too far uphill, by a mean 1.6 to 1.9 eV a molecule (47% to 57% of the mean size). Their spread doesn't show this error, and how it's shared among the steps is unknown.", "A random 162 steps were searched again on PET-MAD alone, about three times as hard and from another seed. In rev-vdW-DF2 its top was over 0.1 eV lower (about 14% of a typical barrier) in 24, and that much higher in 11. Only 10 of the lower ones were converged saddles that lead to the products, and those were at most 0.5 eV lower.", "As a test of the program alone, VASP made r²SCAN+rVV10 single points on the same structures for 1099 steps of smaller fragments without spin. Its barriers differed from our DFT code's by a mean 0.004 eV (0.6% of their mean size), and by at most 0.03."], "outcome": "The top is a saddle that was converged on DFT's forces, with a negative curvature along its mode. DFT relaxations from its two sides gave the structures before and after it. Those could stop at 0.05 eV/Å, so either may be a shelf and no true minimum. It's the highest point of a path of several stages, not all of which DFT followed.", "top_above_the_reactants_eV": {"rev-vdW-DF2": 0.86, "r²SCAN+rVV10": 0.92, "optB88-vdW": 0.86, "RPBE": 0.56, "range": "0.36 eV, 45% of their mean size (0.06 eV without RPBE)"}, "reaction_energy_eV": {"rev-vdW-DF2": -0.79, "r²SCAN+rVV10": -0.76, "optB88-vdW": -0.68, "RPBE": -0.41, "range": "0.38 eV, 58% of their mean size (0.11 eV without RPBE)", "signs": "agree"}, "rates": {"about": "By transition-state theory, at kT/h over the highest in free energy of the top and the two sides, with no tunnelling, diffusion or count of equivalent paths. Where two fragments meet, a constant is per site, and is to be multiplied by both coverages. The adsorbate's atoms vibrate harmonically on a rigid slab, with imaginary modes and those under 50 cm⁻¹ raised to that, which understates the entropy of what is loosely bound.", "°C": [200, 300, 400], "forward": {"rev-vdW-DF2_zero_point_change_to_the_top_eV": -0.1, "rev-vdW-DF2_prefactor_over_the_top_at_300_°C_per_s": "5.6e+13", "log10_rate_constant_per_s": {"rev-vdW-DF2": [5.5, 7.0, 8.1], "r²SCAN+rVV10": [4.8, 6.5, 7.6], "optB88-vdW": [5.5, 7.0, 8.1], "RPBE": [8.7, 9.6, 10.3], "range": [3.9, 3.1, 2.7], "range_without_RPBE": [0.7, 0.5, 0.5]}}, "backward": {"rev-vdW-DF2_zero_point_change_to_the_top_eV": -0.3, "rev-vdW-DF2_prefactor_over_the_top_at_300_°C_per_s": "2.2e+14", "log10_rate_constant_per_s": {"rev-vdW-DF2": [-0.2, 2.4, 4.3], "r²SCAN+rVV10": [-0.5, 2.2, 4.1], "optB88-vdW": [1.0, 3.4, 5.1], "RPBE": [7.0, 8.4, 9.4], "range": [7.5, 6.2, 5.3], "range_without_RPBE": [1.5, 1.2, 1.0]}}}, "in_rev-vdW-DF2": {"apart": {"Ti(N(CH3)2)3(Cp)*": "N to 1 Si", "H*": "H to 1 Si and 1 Ti", "Ti(N(CH3)2)2(Cp)*": "Ti to 3 Si and 1 Ti; N to 1 Si (×2)", "HN(CH3)2*": "N to 1 Si"}, "along_the_path": {"before": {"eV_against_the_top_on_the_structures_mesh": -0.34, "parting_Ti1–N6_Å": 1.95, "forming_N6–H39_Å": 2.84, "bonded": "H to 1 Si and 1 Ti"}, "top": {"eV_against_the_top_on_the_structures_mesh": 0.0, "parting_Ti1–N6_Å": 2.04, "forming_N6–H39_Å": 1.68, "bonded": "H to 1 Si"}, "after": {"eV_against_the_top_on_the_structures_mesh": -0.87, "parting_Ti1–N6_Å": 2.23, "forming_N6–H39_Å": 1.05, "bonded": "no bond to the slab"}}, "at_the_top": {"bonds_to_the_slab_Å": {"H39–Si(s)": [1.67]}, "own_bonds_Å": {"Ti1–N6": 2.04, "C2–N6": 1.46, "N6–C7": 1.47, "Ti1–N15": 1.93, "C11–N15": 1.45, "N15–C16": 1.45, "Ti1–N24": 1.93, "C20–N24": 1.45, "N24–C25": 1.47, "Ti1–C29": 2.36, "Ti1–C31": 2.37, "C29–C31": 1.42, "Ti1–C33": 2.41, "C31–C33": 1.42, "Ti1–C35": 2.42, "C33–C35": 1.41, "Ti1–C37": 2.38, "C29–C37": 1.42, "C35–C37": 1.42}, "bader_charge_e": -0.14, "bader_charges_e": {"Ti1": 1.89, "C2": 0.32, "N6": -1.06, "C7": 0.3, "C11": 0.35, "N15": -1.09, "C16": 0.34, "C20": 0.34, "N24": -1.09, "C25": 0.3, "C29": -0.13, "C31": -0.14, "C33": -0.14, "C35": -0.13, "C37": -0.15}, "work_function_eV": {"clean": 4.68, "with_it": 3.81}, "largest_move_of_a_slab_atom_Å": 0.12, "wavenumbers_cm-1": "673i 25 38 44 49 50 80 83 87 104 120 127 140 155 162 168 187 198 199 209 212 226 235 240 262 272 286 299 333 344 359 375 387 412 515 552 561 600 604 789 797 800 801 833 835 887 893 909 931 945 1007 1019 1021 1027 1038 1049 1052 1057 1058 1063 1088 1098 1108 1108 1115 1129 1132 1140 1202 1223 1225 1253 1362 1366 1377 1380 1383 1402 1404 1409 1414 1421 1424 1426 1428 1430 1433 1434 1437 1439 1444 1448 1453 1453 2841 2846 2847 2854 2860 2875 2887 2892 2893 2894 2898 2921 3004 3018 3019 3028 3037 3055 3110 3118 3127 3136 3147", "structure_Å": "Ti1 0.00 0.00 3.99; C2 2.87 -0.68 2.93; H3 3.35 -1.06 2.00; H4 3.38 -1.18 3.77; H5 3.07 0.40 2.99; N6 1.45 -0.97 2.92; C7 1.26 -2.42 2.78; H8 1.89 -2.82 1.96; H9 1.54 -2.95 3.71; H10 0.22 -2.67 2.53; C11 -1.01 -1.09 6.59; H12 -0.94 -0.35 7.41; H13 -1.97 -0.94 6.08; H14 -1.03 -2.10 7.06; N15 0.09 -0.97 5.66; C16 1.36 -1.14 6.33; H17 2.20 -1.04 5.63; H18 1.51 -0.41 7.15; H19 1.43 -2.15 6.79; C20 -2.94 0.17 2.89; H21 -2.76 1.23 2.71; H22 -3.28 -0.28 1.94; H23 -3.78 0.08 3.62; N24 -1.76 -0.52 3.39; C25 -2.07 -1.95 3.52; H26 -2.23 -2.41 2.53; H27 -1.28 -2.49 4.05; H28 -3.01 -2.08 4.09; C29 0.21 1.99 5.25; H30 0.17 1.92 6.33; C31 -0.90 2.16 4.38; H32 -1.94 2.24 4.69; C33 -0.41 2.18 3.04; H34 -1.00 2.28 2.14; C35 0.99 2.02 3.09; H36 1.65 1.97 2.22; C37 1.38 1.89 4.45; H38 2.39 1.72 4.82; H39 1.05 -0.55 1.34; Si(s) 0.02 -0.75 0.03"}}, "notes": ["Ti(N(CH3)2)3(Cp)* is taken as it lands from the gas, with no full bond from its Ti to the slab. A form with one may be much lower, and may be the one in which it lands on another face.", "Whatever has over nine atoms other than H is in a wider cell than the rest. Each energy is taken against its own cell's clean slab."], "run_times": ["a search for a fragment's poses with the learned potential PET-MAD (134 atoms): 1,696 s on 16 vCPUs (AMD EPYC).", "a search for a step's saddles with the learned potential PET-MAD (135 atoms): 4,715 s on 16 vCPUs (AMD EPYC).", "rev-vdW-DF2 search for a saddle and its ends in our DFT code, with the learned potential PET-MAD choosing the steps, 2 runs (135 atoms): 674 to 1,167 s each on 16 vCPUs (AMD EPYC).", "rev-vdW-DF2 relaxation of a slab in our DFT code (96 atoms): 48 s on 16 vCPUs (AMD EPYC).", "rev-vdW-DF2 single point on a slab in our DFT code, with a search for lower electronic states, 3 runs (96 to 135 atoms): 40 to 291 s each on 16 vCPUs (AMD EPYC).", "r²SCAN+rVV10 single point on a slab in our DFT code, with a search for lower electronic states, 2 runs (96 to 135 atoms): 135 to 218 s each on 16 vCPUs (AMD EPYC, Intel Xeon).", "optB88-vdW single point on a slab in our DFT code, with a search for lower electronic states, 2 runs (96 to 135 atoms): 47 to 49 s each on 16 vCPUs (AMD EPYC).", "RPBE single point on a slab in our DFT code, with a search for lower electronic states, 2 runs (96 to 135 atoms): 27 to 64 s each on 16 vCPUs (AMD EPYC, Intel Xeon).", "searches for saddles and their ends with a learned potential, and not DFT (135 atoms): 29 s on one shared H100.", "rev-vdW-DF2 force constants of an adsorbate by finite differences in our DFT code, 7 runs (135 atoms): 672 to 1,966 s each on 16 vCPUs (AMD EPYC, Intel Xeon)."]}